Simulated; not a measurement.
{"formula": "MgFe(CO3)2", "space_group": "P-1", "property": "surface energy and band edges", "of": {"face": "(1 -1 1)", "termination": "2 O, with MgFeC2O2 at 0.76 Å beneath it as cut"}, "method": {"name": "r²SCAN+U (U = 2.5 eV on Fe) on a slab", "program": "dft", "known_error": "Magnets with a gap are untested, and on ten faces of other crystals ionisation energies were on average 0.8 eV too low in r²SCAN and 0.4 eV off in HSE06, and up to 1.7 and 1.1 too low. No slab in those tests had a U."}, "notes": ["The slab was started in the crystal's magnetic order, and no other was tried at the face.", "The moments are sizes, for each element's outermost atoms, however deep those lie. Each is within a sphere whose radius is about 0.4 of its atom's shortest bond, so a change in that bond at the face changes the value by that alone.", "The cut breaks 5.8 Fe–O (2.17 Å) and 5.8 Mg–O (2.08 Å) bonds per nm², for the two new faces together.", "The slab is bare and stoichiometric. A learned potential (PET-OMat) chose its cut and starting positions, from which r²SCAN+U relaxed it, with its middle held. A reconstruction may have been missed.", "The remaining notes are on the crystal's structure and ground state.", "The crystal's structure is within 0.1 Å of space group R-3.", "In our tests on oxides, the gap in r²SCAN with a U missed measured ones by 0.5 eV on average, and was about as often too wide as too narrow.", "r²SCAN+U can choose the wrong magnetic order, or give one to a crystal that really has none.", "With a U, an order of the d orbitals can distort a crystal far more than it really does."], "caution": "Some of these results are doubtful; see the notes after them.", "structure": {"cell": {"a": 4.648, "b": 4.678, "c": 5.712, "alpha": 90.54, "beta": 113.68, "gamma": 119.73}, "sites": [["Mg", "1a", 0, 0, 0], ["Fe", "1g", 0, 0.5, 0.5], ["C", "2i", 0.496, 0.7484, 0.2454], ["O", "2i", 0.2249, 0.2449, 0.7552], ["O", "2i", 0.2246, 0.4709, 0.2464], ["O", "2i", 0.4863, 0.0179, 0.2447]], "relaxed_in": "r²SCAN+U (U = 2.5 eV on Fe)", "starting_structure": "a calculated one from the Materials Project", "slab": {"atoms": 120, "thickness_A": 16.6, "surface_cell": {"a": 8.73, "b": 8.69, "gamma": 65.0}}}, "values": {"surface_energy_J_per_m2": 0.58, "ionisation_energy_eV": 5.93, "electron_affinity_eV": 2.58, "gap_at_face_eV": 3.35, "tensile_surface_stress_averaged_over_directions_N_per_m": 1.3, "outer_atoms_move_out_from_slab_middle_A": {"O": -0.05}, "moment_within_spheres_of_topmost_atoms_μB": {"Fe": 3.43}, "their_moment_within_spheres_in_the_crystal_μB": {"Fe": 3.51}}, "ground_state": {"method": "r²SCAN+U", "program": "dft", "energy_above_hull_meV_per_atom": 0, "magnetic_order": "antiferromagnetic", "kind_of_order_is_decided_in_this_method": false}, "notes_on_the_results": {"notes": ["Those differ slightly, which adds to the error of any difference between the runs, and can by itself fail a check.", "A calculation of the band edges in HSE06 failed.", "In the slab's middle, the orbitals that have a U started from the crystal's own filling. Near its faces they went on from a thinner slab's, which had started from that too. The free atoms were slightly shaken. Some or all of the outer Fe ions ended in another filling than the crystal's. The outer ions' other fillings weren't searched, and one may lie lower.", "The remaining notes are on the crystal's structure and ground state.", "The crystal's relaxation began in space group R-3 with 10 atoms in the primitive cell, and didn't keep that symmetry.", "The magnetic order is undecided, since the lowest states are too close to rank with confidence.", "The gap depends on the order: in r²SCAN+U and on the same k-points, another state, with a net moment of 4.0 μB per formula unit, has a gap that is 0.20 eV narrower."]}, "run_times": {"this_property": ["The learned potential PET-OMat, first guess at the structure, which DFT may not use (20 atoms): 7 s on 4 vCPUs (Intel Xeon).", "The learned potential PET-OMat, screening and relaxations of candidate slabs, 4 runs: from 94 s (at most 96 atoms, 1 face) to 9.8 min (at most 200 atoms, 2 faces) on 16 vCPUs, summing to 18 min.", "r²SCAN+U relaxation in a fixed cell, 8 runs (spin-polarised): from 49 s (20 atoms, 81 k-points, 6 steps) to 6.7 min (120 atoms, 8 k-points, cell with vacuum, 6 steps) on 16 vCPUs (AMD EPYC), summing to 23 min.", "r²SCAN+U single point, 12 runs (spin-polarised): from 11 s (20 atoms, 81 k-points) to 2.5 min (120 atoms, 10 k-points, cell with vacuum) on 16 vCPUs (AMD EPYC), summing to 14 min.", "r²SCAN+U single point with band energies, 4 runs (spin-polarised): from 10 s (20 atoms, 48 k-points, bands at 1 k-point) to 5.5 min (120 atoms, 10 k-points, bands at 22 k-points, cell with vacuum) on 16 vCPUs (AMD EPYC), summing to 16 min.", "r²SCAN+U single point with band energies (20 atoms, 30 k-points, bands at 1 k-point, spin-polarised): 13 s on 4 vCPUs (AMD EPYC).", "HSE06 single point with band energies (20 atoms, 30 k-points, bands at 3 k-points, spin-polarised): 54 s on 16 vCPUs (AMD EPYC).", "HSE06 single point, with its SCF unconverged, 2 runs (80 atoms, spin-polarised, cell with vacuum): 7.8 min (3 k-points) and 18 min (4 k-points) on 16 vCPUs (AMD EPYC).", "HSE06 single point (80 atoms, 3 k-points, spin-polarised, cell with vacuum): 3.0 h on 16 vCPUs (AMD EPYC).", "HSE06 single point, unfinished, 2 runs (80 atoms, 4 k-points, spin-polarised, cell with vacuum): 5.0 to 6.3 h each on 16 vCPUs (AMD EPYC).", "r²SCAN+U relaxation in a fixed cell, with its SCF unconverged (80 atoms, 4 k-points, spin-polarised, cell with vacuum): 8.1 min on 16 vCPUs (AMD EPYC).", "r²SCAN+U relaxation in a fixed cell (80 atoms, 4 k-points, spin-polarised, cell with vacuum, 8 steps): 44 min on 32 vCPUs (AMD EPYC).", "Together these used 279 vCPU-hours.", "These runs were for 3 cuts of its faces together."]}}